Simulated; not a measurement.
{"formula": "In0.754Al0.246P", "space_group": "F-43m", "property": "random alloy", "of": {"alloy": "In1-xAlxP", "x": 0.246}, "method": {"name": "r²SCAN+rVV10 on a special quasirandom cell of 130 atoms, at 0 K and without the entropy of mixing; the gap is HSE06's without spin–orbit coupling, self-consistent on one k-point, plus what a dense mesh adds in the end members, and with degenerate band edges averaged", "program": "The DFT code, and icet 4.0 for the arrangement", "known_error": "In our tests on 14 alloys of tetrahedral semiconductors, the gap (with spin–orbit coupling, where that was calculated) was on average 0.2 eV narrower than the measured one (mostly at low temperature); outside the nitrides the bowing was on average 0.1 eV off, and usually too small; and six alloys' interaction parameters lay on average 0.03 eV from those fitted to phase diagrams, usually above."}, "notes": ["The gap with spin–orbit coupling is HSE06's, less the 0.02 eV that the coupling takes from the end members' gaps in r²SCAN+rVV10, in proportion.", "The distances are means over each shared site's 4 nearest atoms.", "Our list of phases has no other structure of this formula, so none was compared."], "structure": {"cell": {"a": 5.777}, "sites": [[{"In": 0.754, "Al": 0.246}, "4a", 0, 0, 0], ["P", "4c", 0.25, 0.25, 0.25]], "relaxed_in": "r²SCAN+rVV10", "starting_structure": "one between the relaxed InP and AlP, both begun in the structure of InP, which is a measured one from the Crystallography Open Database"}, "values": {"band_gap_eV": 2.0, "band_gap_with_spin_orbit_eV": 1.98, "gap_type": "direct", "valence_top_at": "Γ", "conduction_bottom_at": "Γ", "gaps_to_the_conduction_edge_at_other_points_eV": {"X": 2.34}, "bowing_at_this_x_eV": 0.55, "end_members_gaps_in_this_structure_eV": {"InP": 1.42, "AlP": 2.28}, "mixing_energy_meV_per_atom": 7.4, "interaction_parameter_eV_per_shared_site": 0.08, "formation_energy_eV_per_atom": -0.438, "density_g_per_cm3": 4.28, "volume_Å3_per_atom": 24.1, "volume_above_vegards_law_percent": -0.3, "mean_nearest_neighbour_distances_Å": {"In–P": 2.54, "Al–P": 2.39}}, "ground_state": {"method": "r²SCAN+rVV10", "program": "dft", "energy_above_hull_meV_per_atom": 7}, "notes_on_the_results": {"notes": ["The bowing is of the gap at Γ, which is 1.42 eV in InP and 4.20 in AlP.", "The structure is the supercell's average, in InP's symmetry, and the atoms lie up to 0.22 Å from its sites. A learned potential took the relaxation's first steps, and DFT finished it.", "The formation energy is relative to fcc In, fcc Al and black P (measured enthalpies start from red P or else from white P, which lies higher)."]}, "run_times": {"this_property": ["r²SCAN+rVV10 single point, 6 runs (2 atoms): from 2 s (9×9×9 k-mesh) to 16 s (520 k-points) on 4 vCPUs, summing to 38 s.", "r²SCAN+rVV10 relaxation, 2 runs (2 atoms, 6×6×6 k-mesh, 4 steps): 4 to 5 s each on 4 vCPUs.", "r²SCAN+rVV10 relaxation (130 atoms, 2×2×2 k-mesh, 4 steps): 39 min on 16 vCPUs (Intel Xeon).", "r²SCAN+rVV10 single point with band energies, 8 runs (2 atoms): from 2 s (6×6×6 k-mesh, bands at 45 k-points) to 10 s (65 k-points, bands at 5 k-points) on 4 vCPUs, summing to 31 s.", "r²SCAN+rVV10 single point with band energies (130 atoms, 1 k-point, bands at 8 k-points): 12 min on 16 vCPUs (AMD EPYC).", "The learned potential PET-MAD, first guess at the structure, which DFT may not use (2 atoms): 13 s on 4 vCPUs (AMD EPYC).", "The learned potential PET-MAD, relaxations of the shaken end members, with the choice of their supercell (130 atoms): 2.2 min on 4 vCPUs (AMD EPYC).", "HSE06 single point with band energies, 4 runs (2 atoms, bands at 5 k-points): from 6 s (6×6×6 k-mesh) to 23 s (65 k-points) on 16 vCPUs, summing to 62 s.", "icet and the learned potential PET-MAD, search for a special quasirandom structure, and its relaxation to start DFT from (130 atoms): 76 s on 4 vCPUs (AMD EPYC).", "r²SCAN+rVV10+SOC single point with band energies, 2 runs (2 atoms, 65 k-points, bands at 5 k-points): 14 to 19 s each on 4 vCPUs (Intel Xeon).", "HSE06 single point with unfolded bands (130 atoms, 1 k-point, bands at 3 k-points): 67 min on 32 vCPUs (AMD EPYC).", "Together these used 50 vCPU-hours.", "Its runs, timed or not, include those on its pure end members."]}}